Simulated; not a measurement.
{"formula": "Bi2Se3", "space_group": "R-3m", "property": "a dopant's or impurity's charge states, levels and formation energy", "of": {"defect": "Sb on Se's site", "site": ["Se", "6c", 0, 0, 0.2143]}, "series": ["Guests on Se's site in Bi2Se3 (R-3m)", "Sb on Se's site in different crystals"], "results": {"r²SCAN+rVV10": {"method": {"name": "r²SCAN+rVV10 supercell at one k-point, searched from several starting structures in PBEsol, corrected for its size, and set against HSE06's band edges, with the energies of the states that are stable or nearly so from a larger supercell of 95 atoms at four k-points", "program": "VASP 6.6.1 for the supercells and the alignment of the band edges, and our DFT code for the host's permittivities, gap in HSE06 and competing phases, with our own scripts for the search, the relaxations and the size correction", "known_error": "As it's run here, 23 levels of single acceptors were 0.20 eV from measured ones on average, or 48% of their mean depth, and mostly too deep. It gave no value for 1 more, which may be the harder ones. For impurities of all sorts it missed our pass mark in Ge, since it lacked over a fifth of the levels and it often mistook the change from one guest to another: 29 levels were 24% of the gap off on average, and mostly too high. The tests of the method as it's run here weren't blind: the calculation, and our rules for which values count, were refined after results on those cases had been seen, though nothing was fitted to them. With earlier builds and no larger supercell, a blind test missed our pass mark on 15 acceptors, whose depths were 0.20 eV from measured ones on average (75% of the mean depth), and mostly too large. Formation energies were checked only for 8 interstitial 3d metals in Si, and were 0.43 eV (16%) from measured ones on average, and mostly too low.", "formation_energies": "They are VASP's, all lowered by 0.01 eV, which is our DFT code's difference from it on single points at a charge of −1, each with its own elements. That is because VASP's PAW files here are lighter."}, "values": {"host_band_gap_in_HSE06_eV": 0.81, "stable_charges": [5, -1], "further_charges_may_be_stable": true, "transition_levels": [{"charges": "+5/-1", "below_conduction_band_eV": 0.59}], "formation_energy_with_fermi_level_at_valence_band_top_eV": {"+4": 0.08, "+3": 0.34, "+2": 0.48, "+1": 0.67, "0": 0.97, "-1": 1.06}, "formation_energy_with_fermi_level_in_mid_gap_eV": 0.66, "growth_for_these_energies": {"favours_the_defect": "most", "chemical_potentials_from_elements_at_0_K_eV": {"Sb": 0.0, "Se": -0.71}, "in_equilibrium_with": ["elemental Sb", "solid BiSb from the Materials Project"]}}, "bader_charges": {"method": "Bader's partition of r²SCAN+rVV10's density in our DFT code, on VASP's structures and spins, in units of e. They are usually much smaller than formal charges.", "by_the_cell's_charge": {"+5": {"guest": 0.91, "atom_that_it_replaces": -0.66, "nearest_neighbours": [{"element": "Se", "count": 3, "mean_charge": -0.61, "in_the_perfect_crystal": -0.66}]}, "−1": {"guest": -0.13, "atom_that_it_replaces": -0.66, "nearest_neighbours": [{"element": "Bi", "count": 3, "mean_charge": 0.82, "in_the_perfect_crystal": 1.11}, {"element": "Se", "count": 3, "mean_charge": -0.7, "in_the_perfect_crystal": -0.66}]}}}, "second_code": {"method": "Our DFT code repeated the stable states in r²SCAN+rVV10 as single points on VASP's structures and spins, with its own PAW files and its own energies of the elements. It then searched each for a lower electronic state, with the spin free and the atoms held. The structures, the band edges, any change in a larger supercell and any hydrogen-like estimate are taken from the first calculation, so those aren't checked.", "levels_above_valence_band": {"(+5/−1)": {"difference_as_percent_of_the_gap": 1.7}}, "formation_energy_from_the_elements_in_mid_gap": {"VASP_eV": 1.38, "dft_eV": 1.37, "difference_as_percent": -0.8}, "search_by_charge": {"+5": "It found no state more than 0.05 eV lower.", "−1": "It found no state more than 0.05 eV lower."}}}, "HSE06": {"method": {"name": "HSE06 supercell at one k-point, with the atoms relaxed from where r²SCAN+rVV10 left them after a search in PBEsol, and corrected for its size, with r²SCAN+rVV10's changes of energy in a larger supercell of 95 atoms at four k-points", "program": "Our DFT code, after the semilocal runs in VASP 6.6.1, with our own scripts for the search, the relaxations and the size correction", "known_error": "As it's run here, 22 levels of single acceptors were 0.12 eV from measured ones on average, or 29% of their mean depth. It gave no value for 2 more, which may be the harder ones. For impurities of all sorts it missed our pass mark in Ge, since it lacked over a fifth of the levels and it often mistook the change from one guest to another: 30 levels were 24% of the gap off on average, and mostly too high. The tests of the method as it's run here weren't blind: the calculation, and our rules for which values count, were refined after results on those cases had been seen, though nothing was fitted to them."}, "values": {"host_band_gap_eV": 0.84, "stable_charges": [5, -1], "further_charges_may_be_stable": true, "transition_levels": [{"charges": "+5/-1", "above_valence_band_eV": 0.32, "below_conduction_band_eV": 0.51}]}, "second_code": {"method": "For a random sample, VASP repeated this study in HSE06 with its own PAW files, from the same structures of r²SCAN's, which it relaxed. It shares the host's gap, the step from the supercell's k-point to the valence-band top, the permittivity and r²SCAN's changes in a larger supercell. It tried only the spins that r²SCAN had, and made no search for a lower state.", "levels_above_valence_band": {"(+5/−1)": {"dft_eV": 0.32, "VASP_eV": 0.34, "difference_as_percent_of_the_gap": 1.6}}, "formation_energy_from_the_elements_in_mid_gap": {"dft_eV": 1.34, "VASP_eV": 1.34, "difference_as_percent": -0.3}}}, "DD-RSH-CAM": {"method": {"name": "DD-RSH-CAM supercell at one k-point, with the atoms relaxed from where r²SCAN+rVV10 left them after a search in PBEsol, and corrected for its size, with r²SCAN+rVV10's changes of energy in a larger supercell of 95 atoms at four k-points", "program": "Our DFT code, after the semilocal runs in VASP 6.6.1, with our own scripts for the search, the relaxations and the size correction", "known_error": "As it's run here, 20 levels of single acceptors were 0.53 eV from measured ones on average, or 122% of their mean depth, and mostly too deep. We count that as a miss. It gave no value for 4 more, which may be the harder ones. For impurities of all sorts it missed our pass mark in Ge, since it lacked over a fifth of the levels and it often mistook the change from one guest to another: 30 levels were 23% of the gap off on average, and mostly too high. The tests of the method as it's run here weren't blind: the calculation, and our rules for which values count, were refined after results on those cases had been seen, though nothing was fitted to them."}, "values": {"host_band_gap_eV": 0.75, "stable_charges": [5, -1], "further_charges_may_be_stable": true, "transition_levels": [{"charges": "+5/-1", "below_conduction_band_eV": 0.51}]}, "second_code": {"method": "For a random sample, VASP repeated this study in DD-RSH-CAM with its own PAW files, from the same structures of r²SCAN's, which it relaxed. It shares the host's gap, the step from the supercell's k-point to the valence-band top, the permittivity and r²SCAN's changes in a larger supercell. It tried only the spins that r²SCAN had, and made no search for a lower state.", "levels_above_valence_band": {"(+5/−1)": {"VASP_eV": 0.27, "difference_as_percent_of_the_gap": 4.6}}}}}, "formation_energy_from_the_elements_in_mid_gap": {"about": "The guest comes from its element at 0 K, and any atom that it replaces returns to its own, so no compound limits their chemical potentials. The Fermi level is in the middle of HSE06's gap, and each method has its own lowest charge there. The elements have r²SCAN's structures and magnetic orders in each method, but for weak moments and moves worth under 0.05 eV, and any change that r²SCAN found in a larger supercell is added in each. Unless it's noted otherwise, the r²SCAN and rev-vdW-DF2 values are VASP's, shifted by our DFT code's difference from it on single points in r²SCAN. The HSE06 value comes from the same code and supercells as its levels, with no dispersion forces. The rev-vdW-DF2 value comes from single points in VASP on r²SCAN's structures and spins, at each charge within 0.5 eV of the lowest in r²SCAN. HSE06's and rev-vdW-DF2's formation energies haven't been checked against measurements.", "r²SCAN+rVV10": {"program": "VASP, shifted towards our DFT code", "charge": -1, "energy_eV": 1.37}, "HSE06": {"program": "our DFT code", "charge": -1, "energy_eV": 1.34, "by_charge_with_fermi_level_at_valence_band_top_eV": {"−1": 1.76}}, "rev-vdW-DF2": {"program": "VASP, shifted towards our DFT code", "charge": -1, "energy_eV": 1.23}}, "explaining_quantities": {"about": "These are for the first supercell, and the charges that came out stable, except those whose energy is only an estimate. Each functional relaxes from the last one's structure, and stops once it's predicted to gain under 8 meV more (16 in r²SCAN, after its first step), so distances may be a few hundredths of an Å off its own minimum, or still the last one's. One k-point can split bonds that should be equal, by as much as 6% for a soft centre in a narrow gap, and so a splitting of that size doesn't show a real distortion. A guest's move off its site may be false too. Orbitals are Kohn–Sham ones at the supercell's one k-point, which misses the band edges, and count from that functional's own valence-band top with no correction for the cell's charge, so they aren't transition levels. The nearest atoms needn't all be bonded.", "host_band_edges_on_r²SCAN+rVV10's_structure_with_the_mean_potentials_aligned": {"r²SCAN+rVV10": {"valence_band_top_eV": 0.0, "conduction_band_bottom_eV": 0.59}, "HSE06": {"valence_band_top_eV": -0.17, "conduction_band_bottom_eV": 0.64}}, "host_static_permittivity_in_r²SCAN_principal_values": [14.5, 81.7, 81.7], "r²SCAN+rVV10": {"moments_and_shares": "within VASP's atomic spheres", "nearest_atoms_of_the_replaced_atom_Å": {"Bi": [2.84, 2.85, 2.86]}, "by_charge": {"+5": {"nearest_atoms_Å": {"Se": [2.57, 2.62, 2.63]}, "guest_off_its_site_Å": 1.46, "the_cell's_moment_μB": 0, "highest_filled_orbital": {"eV": -0.3, "percent_on_the_guest": 0}, "lowest_empty_orbital": {"eV": 0.66, "percent_on_the_guest": 10}}, "-1": {"nearest_atoms_Å": {"Bi": [2.97, 2.97, 3.0], "Se": [3.4, 3.44, 3.45]}, "guest_off_its_site_Å": 0.39, "largest_move_of_a_host_atom_Å": 0.12, "the_cell's_moment_μB": 0, "highest_filled_orbital": {"eV": -0.03, "percent_on_the_guest": 14}, "lowest_empty_orbital": {"eV": 1.15, "percent_on_the_guest": 1}}}}, "HSE06": {"moments_and_shares": "Hirshfeld's and Voronoi's, in our DFT code", "nearest_atoms_of_the_replaced_atom_Å": {"Bi": [2.84, 2.84, 2.85]}, "by_charge": {"+5": {"nearest_atoms_Å": {"Se": [2.56, 2.62, 2.62]}, "guest_off_its_site_Å": 1.53, "largest_move_of_a_host_atom_Å": 0.25, "the_cell's_moment_μB": 0, "highest_filled_orbital": {"eV": -0.28, "percent_on_the_guest": 0}, "lowest_empty_orbital": {"eV": 1.09}}, "-1": {"nearest_atoms_Å": {"Bi": [2.97, 2.98, 2.99], "Se": [3.44, 3.46, 3.48]}, "largest_move_of_a_host_atom_Å": 0.11, "the_cell's_moment_μB": 0, "highest_filled_orbital": {"eV": 0.0, "percent_on_the_guest": 17}, "lowest_empty_orbital": {"eV": 1.42, "percent_on_the_guest": 1}}}}, "DD-RSH-CAM": {"moments_and_shares": "Hirshfeld's and Voronoi's, in our DFT code", "nearest_atoms_of_the_replaced_atom_Å": {"Bi": [2.84, 2.84, 2.85]}, "by_charge": {"+5": {"nearest_atoms_Å": {"Se": [2.55, 2.6, 2.61]}, "guest_off_its_site_Å": 1.51, "largest_move_of_a_host_atom_Å": 0.25, "the_cell's_moment_μB": 0, "highest_filled_orbital": {"eV": -0.31, "percent_on_the_guest": 0}, "lowest_empty_orbital": {"eV": 0.98, "percent_on_the_guest": 10}}, "-1": {"nearest_atoms_Å": {"Bi": [2.98, 2.99, 3.01], "Se": [3.41, 3.44, 3.45]}, "guest_off_its_site_Å": 0.42, "largest_move_of_a_host_atom_Å": 0.11, "the_cell's_moment_μB": 0, "highest_filled_orbital": {"eV": -0.04, "percent_on_the_guest": 17}, "lowest_empty_orbital": {"eV": 1.33, "percent_on_the_guest": 1}}}}}, "structure": {"host": {"relaxed_in": "r²SCAN+rVV10", "relaxed_by": "our DFT code", "cell": {"a": 4.145, "c": 29.28}, "sites": [["Bi", "6c", 0, 0, 0.3994], ["Se", "3a", 0, 0, 0], ["Se", "6c", 0, 0, 0.2143]], "starting_structure": "a measured one from the Crystallography Open Database"}, "defect_in_r²SCAN+rVV10": {"supercell_vectors_Å": [[-10.362, 3.589, 0.0], [-4.145, -4.786, -9.76], [-6.217, -5.982, 9.76]], "the_16_nearest_atoms_from_the_guest_by_charge_Å": {"+5": [["Se", 1.94, 1.13, -1.27], ["Se", -0.04, -2.27, -1.31], ["Se", -1.96, 1.2, -1.28], ["Bi", -0.07, 2.49, -3.0], ["Bi", 2.07, -1.24, -3.08], ["Bi", -2.15, -1.23, -3.06], ["Bi", -2.24, -1.23, 3.11], ["Bi", 2.25, -1.23, 3.11], ["Bi", -0.02, 2.58, 3.1], ["Se", 2.07, -3.52, 1.46], ["Se", -2.11, -3.56, 1.45], ["Se", 4.12, -0.03, 1.5], ["Se", 2.02, 3.62, 1.45], ["Se", -4.15, -0.01, 1.47], ["Se", -2.06, 3.63, 1.42], ["Se", -0.01, 0.07, -4.87]], "-1": [["Bi", -2.03, -1.16, 1.83], ["Bi", 2.04, -1.16, 1.83], ["Bi", 0.0, 2.37, 1.83], ["Se", 0.0, -2.39, -2.42], ["Se", -2.12, 1.21, -2.42], ["Se", 2.14, 1.24, -2.41], ["Se", -2.08, -3.61, 0.38], ["Se", -2.09, 3.61, 0.37], ["Se", -4.18, 0.01, 0.37], ["Se", 2.08, -3.62, 0.38], ["Se", 4.18, 0.01, 0.37], ["Se", 2.09, 3.63, 0.37], ["Se", 0.03, -2.37, 3.86], ["Se", -2.05, 1.21, 3.87], ["Se", 2.09, 1.22, 3.86], ["Bi", 2.09, -1.18, -3.95]]}}}, "notes": {"on all the methods": ["Charges from +5 to −1 were calculated, in a supercell of 50 atoms whose images lie 11.0 Å apart. There, at one mean-value k-point, away from Γ, VASP relaxed 121 defect structures with PBEsol, and then, with r²SCAN+rVV10, the best at each charge that the defect held. A relaxation stops, often at its first step in the second functional, once it is predicted to gain under 4 meV more in the first or 8 meV in the second (16 after its first step), and that gain is counted. One that runs out of steps may have up to 50 meV left. The size correction (after Kumagai and Oba) uses a static permittivity of 15 to 82 by axis. Of the structures in PBEsol, 60 began from random distortions on the reported site, at charges of +5, +4, +3, +2, +1, 0 and −1, and two of these came to no usable end. Where PBEsol left other forms near the best there, the lowest few were relaxed in r²SCAN+rVV10 too. Last, twelve in PBEsol began from the best structure of a nearby charge, which led to a lower state at a charge of +2. That stage, with its finds carried to nearby charges, lowered the first supercell's own state by 0.09 eV at +2. Since the first supercell's size can decide between close structures, ten more of them, at charges of +5, +4, +3, +2 and +1, were relaxed in r²SCAN+rVV10 in a larger one too. No clearly lower state came of that. Each of two sites of Se had its own search through the charges. The numbers here are for the site Se2, on which the defect costs least in r²SCAN+rVV10, to within 0.05 eV, at a charge of +1.", "The levels on the other site are only for information, and are from r²SCAN+rVV10's energies in the first supercell, counted from HSE06's valence-band top. On Se1 it costs 0.41 eV more in mid-gap, and has (0/−1) shallow, under 0.01 eV from the valence-band top by a hydrogen-like model.", "No charge more positive than +5 was calculated, though it may reach one, so a level may be missing, and the formation energy too high.", "Only the nearest neighbours are listed, so longer bonds may be left out.", "An element's sites are numbered in the order in which the structure lists them.", "Every value leaves out spin–orbit coupling, which in r²SCAN+rVV10 narrows the host's gap by 0.55 eV (91%).", "The host was relaxed with its symmetry kept. On a coarser k-mesh that both codes took, VASP's gap with the supercell's PAW files differs from our DFT code's in HSE06 by +0.001 eV (+0.1%), and in DD-RSH-CAM by +0.022 eV (+3.0%).", "DD-RSH-CAM's share of exact exchange comes from the electronic permittivity in r²SCAN, and wasn't made self-consistent. Fitted to the screening in the random-phase approximation on r²SCAN's bands, its inverse range is 1.19 Å⁻¹.", "Spin–orbit coupling closes the host's gap in r²SCAN, or nearly does, and may invert its bands, so that gap's change may understate how far the edges move.", "The search can still miss a lower structure. In 91 settled defects of a random sample, twelve further random starting structures at each charge that they held lowered the least energy at some Fermi level by over 0.1 eV in 11, in r²SCAN's first supercell. The median of those falls was 0.4 eV (17% of the gap), and the largest 1.9 eV. Counting unstable charges too, 27 of 424 states fell by over 0.1 eV. This record's values include no such further random structures.", "At a charge of +2, the search's last stage replaced its earlier state, for a gain of under 0.5 eV. That earlier state could still be the lower in a larger supercell or a hybrid.", "To scale any error here, 0.1 eV is 12% of this crystal's gap in HSE06. The tests and other runs of ours that the methods' notes cite mostly used earlier builds of the programs."], "on r²SCAN+rVV10": ["Aligned by the mean electrostatic potential, HSE06's valence-band top lies 0.17 eV below r²SCAN+rVV10's, and its conduction-band bottom 0.05 eV above r²SCAN+rVV10's, whose gap is 0.59 eV with the supercell's settings. Unless it is said below, a deep level stays put while those edges move, so its depth changes by that edge's shift.", "With r²SCAN+rVV10, VASP also relaxed the states that are stable or nearly so in a larger supercell, of 95 atoms whose images lie 14.3 Å apart, and corrected them likewise. That changed their energies by +0.63 eV at +5, +0.43 eV at +4, +0.54 eV at +3, +0.12 eV at +2, +0.31 eV at +1, −0.03 eV at 0 and +0.01 eV at −1. In that cell they and the perfect crystal were last relaxed with four k-points in place of one, which by itself changed their energies by up to 0.13 eV, except that a state with a trapped or a widely spread carrier kept one, and takes that change from a state without it. The results include those changes, while the structures are the first cell's. Any other charge takes the change of the nearest one that was repeated. Counting from the valence-band top, the first cell alone gave (+5/+1) at 0.30 eV; (+1/−1) at 0.35 eV. A still larger cell might move (+5/−1) by up to as much again, either way.", "The level (+5/−1) takes more than one electron at once (negative U), and there the charge +4 lies 0.10 eV higher, +3 lies 0.15 eV higher, +2 lies 0.06 eV higher, +1 lies 0.03 eV higher and 0 lies 0.12 eV higher.", "At a charge of −1, it has 3 Bi at 2.97 to 3.00 Å and 3 Se at 3.40 to 3.45 Å, where Se had 3 Bi at 2.85 Å, and lies 0.4 Å off the site. At a charge of +5, it has 3 Se at 2.57 to 2.63 Å, where Se had 3 Bi at 2.85 Å (of which 3 Bi are now 4.03 Å away), and lies 1.5 Å off the site.", "At a charge of +1 it or the atoms near it can rearrange, but the best such structure that was found misses being stable by 0.03 eV where it comes nearest: it has 1 Se at 2.65 Å and 2 Bi at 3.00 to 3.06 Å, where Se had 3 Bi at 2.85 Å (of which 1 Bi is now 3.47 Å away), and lies 0.6 Å off the site.", "That near the valence-band top, and at so high a charge, (+5/−1) may not lie in the gap at all, given the error of the correction for the cell's size. At a charge of +5 the correction for the cell's size is 0.7 eV. It takes the charge as a point, and hasn't been tested here at so high a charge, so what rests on that state is less sure than usual.", "With the Fermi level less than 0.05 eV above the valence-band top its energy is below zero, so it would form until it had pushed the Fermi level back.", "The chemical potentials rest on energies at 0 K in r²SCAN+rVV10, by our DFT code, of the elements, the host and any competing phases, each relaxed within its symmetry and searched for lower magnetic states in small cells. Those phases were picked from lists of known and predicted crystals by earlier calculations and learned potentials' estimates, so one may have been missed. Unmeasured cells that seem to be only the host with a little of the guest weren't counted.", "The potentials depend on a compound of which our lists have no measured structure. If it isn't really so stable, the defect would usually cost less."], "on HSE06": ["Our DFT code then relaxed the perfect cell and seven of the defect's structures in HSE06, on the same lattice but without dispersion forces. The perfect cell's atoms moved by up to 0.03 Å, which gained 0.04 eV, and the defect's structures were given the same moves beforehand. The valence-band top and the gap of 0.84 eV are HSE06's by our DFT code for the crystal's own cell, whose atoms were relaxed likewise, but on a k-mesh and with its symmetry kept. That widened the gap by 0.03 eV.", "At each structure's end our DFT code searched for a lower electronic state, with the net spin free. The atoms were held in that search, so it can miss a state that is lower only once they have moved. For the states that count it found none more than 0.03 eV lower.", "With r²SCAN+rVV10, VASP also relaxed the states that are stable or nearly so in a larger supercell, of 95 atoms whose images lie 14.3 Å apart, and corrected them likewise. That changed their energies by +0.63 eV at +5, +0.43 eV at +4, +0.54 eV at +3, +0.12 eV at +2, +0.31 eV at +1, −0.03 eV at 0 and +0.01 eV at −1. In that cell they and the perfect crystal were last relaxed with four k-points in place of one, which by itself changed their energies by up to 0.13 eV, except that a state with a trapped or a widely spread carrier kept one, and takes that change from a state without it. HSE06 wasn't run in that cell, and its energies at those charges are given the same changes. A still larger cell might move a level by up to as much again, either way. Any other charge takes the change of the nearest one that was repeated.", "As the Fermi level rises through the gap, the defect's charge goes from +5 to −1. (+5/−1) lies 0.32 eV above the valence-band top and 0.51 eV below the conduction-band bottom. It takes more than one electron at once (negative U), and there the charge +4 lies 0.13 eV higher, +3 lies 0.13 eV higher, +2 lies 0.15 eV higher, +1 lies 0.02 eV higher and 0 lies 0.08 eV higher.", "Counting from the valence-band top, the study from r²SCAN+rVV10's energies, in HSE06's gap of 0.81 eV on r²SCAN's structure, has (+5/−1) at 0.22 eV.", "At a charge of −1, it has 3 Bi at 2.97 to 2.99 Å and 3 Se at 3.44 to 3.48 Å, where Se had 3 Bi at 2.84 Å, and lies 0.4 Å off the site. At a charge of +5, it has 3 Se at 2.56 to 2.62 Å, where Se had 3 Bi at 2.84 Å (of which 3 Bi are now 4.08 Å away), and lies 1.5 Å off the site.", "At a charge of +1 it can rearrange, but the best such structure that was found misses being stable by 0.02 eV where it comes nearest: it has 1 Se at 2.60 Å and 2 Bi at 3.00 to 3.05 Å, where Se had 3 Bi at 2.84 Å (of which 1 Bi is now 3.51 Å away), and lies 0.6 Å off the site.", "The defect's own relaxation in HSE06 gained 0.07 eV at +5, 0.06 eV at +4, 0.06 eV at +3, 0.04 eV at +2, 0.04 eV at +1, 0.01 eV at 0 and 0.01 eV at −1.", "The following capture's numbers are only for information, and aren't settled, since one of its two states isn't counted as stable. At a charge of 0 the defect can capture an electron from the conduction-band bottom, which frees 0.59 eV. The atoms then move, by 2.8 amu^½ Å in mass-weighted distance, and give 0.18 eV to phonons, so the emission peaks at 0.41 eV. Of that relaxation, 0.07 eV is the correction for the cell's size, mostly for the ions' polarisation beyond it. The motion and its forces are only those within the cell. By the forces that set off that motion, the phonons' mean energy is 15 meV, and so the Huang–Rhys factor is 12. That makes the band 0.12 eV wide at half its height in the cold, and 0.23 eV at 300 K. The two states' parabolas cross 0.24 eV up, which is the classical barrier to capture without light. Any error in HSE06's gap passes into these energies. This capture is at the level (0/−1), 0.25 eV above the valence-band top and 0.59 eV below the conduction-band bottom. That isn't among the levels above, since the state at a charge of 0 misses being stable by 0.08 eV where it comes nearest. In that state, with one unpaired electron, it has 3 Bi at 3.00 Å and 3 Se at 3.37 to 3.43 Å, where Se had 3 Bi at 2.84 Å, and lies 0.4 Å off the site.", "At a charge of +5 the correction for the cell's size is 0.2 eV. It takes the charge as a point, and hasn't been tested here at so high a charge, so what rests on that state is less sure than usual."], "on DD-RSH-CAM": ["Our DFT code then relaxed the perfect cell and seven of the defect's structures in DD-RSH-CAM, on the same lattice but without dispersion forces. The perfect cell's atoms moved by up to 0.01 Å, which gained 0.01 eV, and the defect's structures were given the same moves beforehand. The valence-band top and the gap of 0.75 eV are DD-RSH-CAM's by our DFT code for the crystal's own cell, whose atoms were relaxed likewise, but on a k-mesh and with its symmetry kept. That widened the gap by 0.02 eV. DD-RSH-CAM's share of exact exchange falls from 100% at short range to 6% at long range, which is the inverse of the crystal's electronic permittivity, and is half way between at 0.4 Å.", "At each structure's end our DFT code searched for a lower electronic state, with the net spin free. The atoms were held in that search, so it can miss a state that is lower only once they have moved. For the states that count it found none more than 0.03 eV lower.", "With r²SCAN+rVV10, VASP also relaxed the states that are stable or nearly so in a larger supercell, of 95 atoms whose images lie 14.3 Å apart, and corrected them likewise. That changed their energies by +0.63 eV at +5, +0.43 eV at +4, +0.54 eV at +3, +0.12 eV at +2, +0.31 eV at +1, −0.03 eV at 0 and +0.01 eV at −1. In that cell they and the perfect crystal were last relaxed with four k-points in place of one, which by itself changed their energies by up to 0.13 eV, except that a state with a trapped or a widely spread carrier kept one, and takes that change from a state without it. DD-RSH-CAM wasn't run in that cell, and its energies at those charges are given the same changes. A still larger cell might move a level by up to as much again, either way. Any other charge takes the change of the nearest one that was repeated.", "As the Fermi level rises through the gap, the defect's charge goes from +5 to −1. (+5/−1) lies 0.24 eV above the valence-band top and 0.51 eV below the conduction-band bottom. It takes more than one electron at once (negative U), and there the charge +4 lies 0.14 eV higher, +3 lies 0.15 eV higher, +2 lies 0.13 eV higher, +1 lies 0.03 eV higher and 0 lies 0.04 eV higher.", "Counting from the valence-band top, the study from r²SCAN+rVV10's energies, in HSE06's gap of 0.8 eV, has (+5/−1) at 0.22 eV. That puts (+5/−1) 0.59 eV below HSE06's conduction-band bottom.", "At a charge of −1, it has 3 Bi at 2.98 to 3.01 Å and 3 Se at 3.41 to 3.45 Å, where Se had 3 Bi at 2.85 Å, and lies 0.4 Å off the site. At a charge of +5, it has 3 Se at 2.55 to 2.61 Å, where Se had 3 Bi at 2.85 Å (of which 3 Bi are now 4.07 Å away), and lies 1.5 Å off the site.", "At a charge of +1 it can rearrange, but the best such structure that was found misses being stable by 0.03 eV where it comes nearest: it has 1 Se at 2.63 Å and 2 Bi at 3.02 to 3.07 Å, where Se had 3 Bi at 2.85 Å (of which 1 Bi is now 3.50 Å away), and lies 0.6 Å off the site.", "The defect's own relaxation in DD-RSH-CAM gained 0.03 eV at +5, 0.02 eV at +4, 0.03 eV at +3, 0.02 eV at +2, 0.02 eV at +1, 0.01 eV at 0 and 0.01 eV at −1.", "The following capture's numbers are only for information, and aren't settled, since one of its two states isn't counted as stable. At a charge of 0 the defect can capture an electron from the conduction-band bottom, which frees 0.54 eV. The atoms then move, by 2.6 amu^½ Å in mass-weighted distance, and give 0.16 eV to phonons, so the emission peaks at 0.38 eV. Of that relaxation, 0.07 eV is the correction for the cell's size, mostly for the ions' polarisation beyond it. The motion and its forces are only those within the cell. By the forces that set off that motion, the phonons' mean energy is 14 meV, and so the Huang–Rhys factor is 11. That makes the band 0.11 eV wide at half its height in the cold, and 0.22 eV at 300 K. The two states' parabolas cross 0.22 eV up, which is the classical barrier to capture without light. Any error in DD-RSH-CAM's gap passes into these energies. This capture is at the level (0/−1), 0.20 eV above the valence-band top and 0.54 eV below the conduction-band bottom. That isn't among the levels above, since the state at a charge of 0 misses being stable by 0.04 eV where it comes nearest. In that state, with one unpaired electron, it has 3 Bi at 3.02 Å and 3 Se at 3.34 to 3.40 Å, where Se had 3 Bi at 2.85 Å, and lies 0.4 Å off the site.", "That near the valence-band top, and at so high a charge, (+5/−1) may not lie in the gap at all, given the error of the correction for the cell's size. At a charge of +5 the correction for the cell's size is 0.2 eV. It takes the charge as a point, and hasn't been tested here at so high a charge, so what rests on that state is less sure than usual."]}, "run_times": ["HSE06 single point, with a search for lower states, in our DFT code, 2 runs (50 atoms): 181 to 228 s each on 8 vCPUs (AMD EPYC, Intel Xeon).", "HSE06 relaxation, with a search for lower states, in our DFT code, 8 runs (50 atoms): 203 to 919 s each on 8 vCPUs (AMD EPYC, Intel Xeon).", "HSE06 band edges of the host in our DFT code (5 atoms): 5 s on 16 vCPUs (AMD EPYC).", "HSE06 relaxation of the host's own cell in our DFT code (5 atoms): 45 s on 8 vCPUs (Intel Xeon).", "HSE06 band edges of the host in our DFT code (5 atoms): 14 s on 8 vCPUs (AMD EPYC).", "DD-RSH-CAM single point, with a search for lower states, in our DFT code, 2 runs (50 atoms): 105 to 342 s each on 8 vCPUs (AMD EPYC).", "DD-RSH-CAM relaxation, with a search for lower states, in our DFT code, 8 runs (50 atoms): 187 to 1,104 s each on 8 vCPUs (AMD EPYC, Intel Xeon).", "DD-RSH-CAM band edges of the host in our DFT code, 2 runs (5 atoms): 8 to 17 s each on 16 vCPUs (AMD EPYC, Intel Xeon).", "DD-RSH-CAM relaxation of the host's own cell in our DFT code (5 atoms): 32 s on 8 vCPUs (AMD EPYC).", "HSE06 single point of a reference in our DFT code, 2 runs (2 to 3 atoms): 17 to 18 s each on 8 vCPUs (AMD EPYC).", "r²SCAN+rVV10 single point, with a search for lower states, in our DFT code, 3 runs (50 atoms): 45 to 154 s each on 8 vCPUs (AMD EPYC, Intel Xeon).", "r²SCAN+rVV10 single point of a reference in our DFT code, 2 runs (2 to 3 atoms): 3 to 10 s each on 8 vCPUs (AMD EPYC)."]}